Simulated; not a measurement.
{"formula": "NbMn4Pt", "space_group": "F-43m", "property": "orbital make-up of the electronic states", "method": {"name": "r²SCAN, with Löwdin's projections of the states", "program": "our DFT code", "known_error": "In our tests on 61 crystals, our DFT code and VASP agreed within 0.05 eV on a centre and 1 point on a share nine times in ten, but another choice of orbitals often changes a share by 10 to 60% of itself, and typically moves a centre by 0.1 eV, or by 0.3 for an early metal's d and 0.7 for a metal's p."}, "notes": ["Our DFT code projects the states on free atoms' orbitals, made orthogonal by Löwdin's method, and our own script averages over energy, so counts and shares are approximate.", "A shell's centre is the mean energy of the middle 80% of its filled states, over all its element's atoms, and its marks are the means around their 10% and 90% points. Its count includes its share of the bonds, so a formally empty shell has one too.", "Energies are from the Fermi level, and states are counted down to −12 eV, or −17 for Nb 4d. A shell may have gaps between its marks, so its centre is a mean and needn't be a level. Weight in a distant band can pull a mark far out, and the centre too.", "Densities of states are of both spins, and are converged to about 5%, except beside narrow peaks and in dips. Those at the Fermi level are averaged over about 0.1 eV, so beside a steep edge they take in its tail.", "The rest of the states lies in shells that aren't named, such as most elements' outer s, or in no orbital, as between the atoms. Most metals' empty p shells aren't projected on, so their neighbours' counts and shares take in part of that weight.", "These states are calculated without spin–orbit coupling, which would split Pt 5d.", "The remaining notes are on the crystal's structure and ground state.", "r²SCAN can give a metal moments that are too large, or that the real one lacks, and can choose the wrong order."], "caution": "The crystal's structure or ground state is in some doubt; see the notes after the results.", "structure": {"cell": {"a": 6.938}, "sites": [["Nb", "4a", 0, 0, 0], ["Mn", "16e", 0.6236, 0.6236, 0.6236], ["Pt", "4c", 0.25, 0.25, 0.25]], "relaxed_in": "r²SCAN", "starting_structure": "a calculated one from the Alexandria database"}, "values": {"filled_shells": {"Nb 4d": {"electrons_per_atom": 4.4, "centre_eV": -2.4, "lower_mark_eV": -5.1, "upper_mark_eV": -0.6}, "Mn 3d": {"electrons_per_atom": 5.8, "centre_eV": -2.55, "lower_mark_eV": -4.6, "upper_mark_eV": -0.8}, "Pt 5d": {"electrons_per_atom": 8.9, "centre_eV": -3.77, "lower_mark_eV": -5.1, "upper_mark_eV": -1.4}}, "states_at_the_fermi_level_per_eV_per_atom": 0.84, "mean_states_per_eV_per_atom_in_ranges_from_the_fermi_level": {"−1.5 to 0 eV": 1.09, "−0.3 to 0 eV": 0.69, "0 to 0.3 eV": 0.62, "0 to 1.5 eV": 0.91}, "shares_at_the_fermi_level_percent": {"Mn 3d": 58, "Nb 4d": 20, "Pt 5d": 9, "the rest": 13}, "states_at_the_fermi_level_per_eV_per_atom_of_its_element": {"Nb 4d": 1.02, "Mn 3d": 0.74, "Pt 5d": 0.46}}, "ground_state": {"method": "r²SCAN", "program": "our DFT code", "energy_above_hull_meV_per_atom": 201, "magnetic_order": "antiferromagnetic"}, "notes_on_the_results": {"notes": ["Within 1.5 eV of the Fermi level the density of states, per eV and atom and averaged over about 0.1 eV, is highest (2.09) at −1.30 eV. It stays above half of that from −2.23 to −0.88 eV, which reaches beyond those 1.5 eV. Within 1.5 eV of the Fermi level it is lowest (0.38) at +0.30 eV.", "The remaining notes are on the crystal's structure and ground state.", "In its magnetic order, a distortion strains the crystal by up to 0.9% and shifts atoms by up to 0.04 Å, which is averaged out in the structure that is given."]}, "run_times": {"this_property": ["Our DFT code, r²SCAN single point with density of states (12 atoms, 245 k-points, 1,690-point k-mesh for the density of states, spin-polarised): 49 s on 16 vCPUs (AMD EPYC)."]}}